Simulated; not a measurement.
{"reaction": "Bi(OEt)3 + H2O → Bi(OH)(OEt)2 + EtOH", "what": "Exchange of OEt in triethoxobismuth with H2O, in the gas", "ligands": {"OEt": "ethoxo", "OH": "hydroxo"}, "about": "Each species is calculated as one uncharged molecule in vacuum, in its lowest form found, whatever its form in a real solid, liquid or vapour. Molecules are chosen to fill series, and some have never been made.", "series": ["Exchange of OEt in M(OEt)3 with H2O, in the gas", "Exchange of X in BiX3 with H2O, in the gas"], "method": {"program": "The DFT code, in Gaussian basis sets, with all electrons and scalar relativity (X2C).", "structures": "Shapes, conformers and spins were searched with the learned potential OrbMol-v2. The lowest few of each spin were then relaxed in PBE0-D3(BJ), which also gave the harmonic vibrations. That used x2c-TZVPPall on C and H, and the energies' basis on other atoms.", "energies": "Single points on those structures, each with a search for lower electronic states, in x2c-TZVPPall (quadruple zeta from K on) with added diffuse functions, and with no counterpoise correction. Open shells are unrestricted, and so is a singlet where that lowers it. Each species has the spin that is lowest in ωB97M-V, which is the main method. ωB97M(2) is a double hybrid.", "CCSD(T)": "On restricted Hartree–Fock orbitals, in x2c-TZVPPall, plus MP2's change on going to x2c-QZVPPall with added diffuse functions. Hf to Hg instead have cc-pwCVTZ-PP and cc-pwCVQZ-PP, with core potentials. The valence is correlated, with any shells just under it, and the rest is frozen. It isn't extrapolated to a complete basis.", "thermal_terms": "An ideal gas at 1 bar, of rigid rotors with PBE0-D3(BJ)'s unscaled harmonic vibrations. The entropy of modes under about 100 cm⁻¹ is damped by Grimme's formula. Only one conformer counts, so entropies and free energies of floppy molecules are rough. All the methods share these terms, and the spin–orbit shift.", "charges_and_bond_orders": "Intrinsic charges and spin populations come from the DFT code's own form of intrinsic atomic orbitals, and bond orders are Wiberg–Mayer indices in similar orbitals.", "spin_orbit_coupling": "Its shift is that of self-consistent two-component PBE0, in a triple-zeta basis with spin–orbit core potentials on heavy atoms. A light degenerate radical has its first-order lowering instead, and a free F, Cl or Br atom has its hydride's shift plus that lowering (an atom's from the DFT code's built-in PBE atom)."}, "check_against_measurements": "This reaction counts as unchecked, as the check had too few cases like it. On 30 measured exchange enthalpies (nearly all the mean, per ligand, of replacing all of a centre's halides, methyls or hydrides with HF or water), ωB97M-V is off by a mean of 5 kJ/mol (11%), and passes the marks that were set beforehand.", "check_of_the_search": "Of 139 random reactions that were searched again, with 2.5 times the effort and other random starts, 0 of 263 species and 2 of 32 saddles came out over 4 kJ/mol lower. The largest fall in a barrier was 41 kJ/mol (13%). The reaction enthalpies moved by a mean of 0.1 kJ/mol (0.04%). That leaves out 1 whose repeat hadn't ended.", "products_less_reactants": {"enthalpy_at_298_K_kJ_per_mol": {"ωB97M-V": 2.3, "PBE0-D3(BJ)": 1.9, "r²SCAN-D4": 0.8, "ωB97M(2)": 4.3, "CCSD(T)": 6.7}, "agreement": "The 5 values leave its sign open, as at least one is within 4 kJ/mol of zero. They span 6 kJ/mol.", "its_parts_kJ_per_mol": {"ωB97M-V electronic energy": 1.4, "spin–orbit shift": -0.1, "PBE0-D3(BJ) zero-point energy": 4.9, "heating to 298 K": -4.0}, "PBE0-D3(BJ)_entropy_at_298_K_J_per_mol_K": 22, "ωB97M-V_Gibbs_energy_at_1_bar_kJ_per_mol": {"298 K": -4, "500 K": -11, "700 K": -17}, "D3(BJ)_dispersion's_part_of_PBE0's_value_kJ_per_mol": 7.7}, "barrier": {"path": "One step, in the reactant's spin, in which one molecule of the co-reactant binds to the centre, and passes a hydrogen to the leaving ligand's donor atom. No other mechanism was searched, and one may be faster. Any complex of the two reactants isn't calculated here. Where a Lewis acid meets a base such as NH3 or H2O, the barrier from their complex can be higher by 100 kJ/mol or more.", "search": "It's the lowest found in 48 tries with the learned potential OrbMol-v2, refined in PBE0-D3(BJ). Only the potential's own saddle, which lies close by, was followed downhill to both sides.", "check_against_measurements": "This kind of step is unchecked, as the check had no such case. A check on 9 measured activation energies (of β-hydride elimination from alkyls of B, Al and Ga, and of the decay of SiH4, Si2H6 and GeH4) missed its marks, as only 5 gave a saddle in PBE0. With ωB97M-V added for such saddles, 9 of the same cases give one, and ωB97M-V is off by a mean of 10 kJ/mol (6.3%), and most on Si2H6, whose saddle lies under its products. Its changes between like molecules are 83% off, and too few are clear for a verdict.", "from_the_separate_reactants_to_the_saddle_without_tunnelling": {"enthalpy_at_298_K_kJ_per_mol": {"ωB97M-V": 13.8, "PBE0-D3(BJ)": 7.5, "r²SCAN-D4": -1.9, "ωB97M(2)": 17.3, "CCSD(T)": 18.6}, "agreement": "The 5 values leave its sign open, as at least one is within 4 kJ/mol of zero. They span 20 kJ/mol, or 148% of ωB97M-V's.", "its_parts_kJ_per_mol": {"ωB97M-V electronic energy": 17.3, "spin–orbit shift": 1.7, "PBE0-D3(BJ) zero-point energy": 1.0, "heating to 298 K": -6.2}, "PBE0-D3(BJ)_entropy_at_298_K_J_per_mol_K": -167, "ωB97M-V_Gibbs_energy_at_1_bar_kJ_per_mol": {"298 K": 64, "500 K": 98, "700 K": 132}, "D3(BJ)_dispersion's_part_of_PBE0's_value_kJ_per_mol": -9.5}, "saddle_in_PBE0-D3(BJ)": {"imaginary_wavenumber_cm⁻¹": 690, "breaking": [{"bond": "O–H", "length_Å": 1.29, "order": 0.36}, {"bond": "Bi–O", "length_Å": 2.29, "order": 0.4}], "forming": [{"bond": "O–H", "length_Å": 1.136, "order": 0.48}, {"bond": "Bi–O", "length_Å": 2.298, "order": 0.42}], "moving_hydrogen's_intrinsic_charge_e": 0.37, "centre's_intrinsic_charge_e": 1.48, "atoms_Å": "Bi 0.000 0.000 0.000; C -2.496 3.537 0.629; C -1.664 2.527 -0.132; O -1.021 1.670 0.775; H -3.253 3.030 1.230; H -2.998 4.224 -0.056; H -1.863 4.116 1.303; H -0.935 3.063 -0.760; H -2.317 1.969 -0.822; C 1.743 1.535 2.779; C 0.625 0.532 2.963; O 0.578 -0.426 1.925; H 2.703 1.028 2.668; H 1.561 2.153 1.895; H 1.805 2.206 3.640; H 0.782 -0.034 3.888; H -0.330 1.056 3.050; C -3.042 -1.067 1.980; C -3.221 -0.576 0.562; O -2.107 -0.858 -0.268; H -2.894 -2.149 2.008; H -3.930 -0.834 2.570; H -2.183 -0.587 2.450; H -3.375 0.505 0.560; H -4.099 -1.039 0.099; O -0.310 -2.276 0.077; H -1.498 -1.789 -0.037; H -0.100 -2.532 0.980"}}, "rates": {"method": "Transition-state theory for this one path, with no tunnelling or recrossing, for a free precursor molecule in 100 Pa of the co-reactant. It's capped where the step or its reverse would outrun the collisions of hard spheres 5 Å across. Where the two bind by over about 90 kJ/mol, most of the precursor can be held as their complex, and reacts more slowly than this. It's the forward rate alone, in the high-pressure limit, so a small molecule at a reactor's pressure can be far slower, and a surface far faster. The rates aren't checked against measurements, and an error of 10 kJ/mol changes one 8-fold at 300 °C. The methods share their entropies, whose error can be tenfold too, and isn't in the spread.", "200 °C": {"log10_of_the_rate_per_s": {"ωB97M-V": -0.3, "PBE0-D3(BJ)": 0.4, "r²SCAN-D4": 1.4, "ωB97M(2)": -0.7, "CCSD(T)": -0.8}, "spread_across_methods_in_powers_of_ten": 2.3, "in_ωB97M-V": {"set_by": "the saddle", "ΔH_kJ_per_mol": 13, "log10_of_the_prefactor_of_exp(−ΔH/RT)_per_s": 1.2}}, "300 °C": {"log10_of_the_rate_per_s": {"ωB97M-V": 0.0, "PBE0-D3(BJ)": 0.6, "r²SCAN-D4": 1.5, "ωB97M(2)": -0.3, "CCSD(T)": -0.4}, "spread_across_methods_in_powers_of_ten": 1.9, "in_ωB97M-V": {"set_by": "the saddle", "ΔH_kJ_per_mol": 14, "log10_of_the_prefactor_of_exp(−ΔH/RT)_per_s": 1.3}}, "400 °C": {"log10_of_the_rate_per_s": {"ωB97M-V": 0.3, "PBE0-D3(BJ)": 0.8, "r²SCAN-D4": 1.5, "ωB97M(2)": 0.0, "CCSD(T)": -0.1}, "spread_across_methods_in_powers_of_ten": 1.6, "in_ωB97M-V": {"set_by": "the saddle", "ΔH_kJ_per_mol": 14, "log10_of_the_prefactor_of_exp(−ΔH/RT)_per_s": 1.4}}}, "species": [{"species": "Bi(OEt)3", "name": "triethoxobismuth", "formula": "C6H15BiO3", "spin": "singlet", "starts_relaxed": {"by the learned potential": 64, "by DFT, until clearly higher": 3}, "in_PBE0-D3(BJ)": {"bonds_to_the_centre": [{"ligand": "OEt", "count": 2, "distances_Å": {"Bi–O": 2.055}, "bond_order": 0.74, "relaxed_force_constant_N_per_m": 265, "ligand's_intrinsic_charge_e": -0.49}, {"ligand": "OEt", "count": 1, "distances_Å": {"Bi–O": 2.044}, "bond_order": 0.77, "relaxed_force_constant_N_per_m": 271, "ligand's_intrinsic_charge_e": -0.48}], "angles_degrees": {"O–Bi–O": [94, 96, 100]}, "centre's_charge_e": {"intrinsic": 1.47, "Bader": 1.81}, "dipole_moment_D": 1.07, "highest_filled_level_eV": -7.34, "orbital_gap_eV": 6.52, "zero_point_energy_kJ_per_mol": 550.2, "entropy_at_298_K_J_per_mol_K": 525, "strongest_harmonic_infrared_bands_[cm⁻¹,km/mol]": [[1088, 216], [1121, 111], [1137, 172], [1409, 98], [2995, 109]], "atoms_Å": "Bi 0.000 0.000 0.000; C -1.670 3.703 -1.586; C -1.703 2.378 -0.861; O -0.399 1.835 -0.834; H -1.000 4.400 -1.080; H -2.669 4.145 -1.620; H -1.315 3.569 -2.609; H -2.394 1.690 -1.364; H -2.082 2.523 0.159; C -1.569 2.221 3.231; C -0.345 1.808 2.445; O -0.532 0.510 1.922; H -2.448 2.258 2.585; H -1.766 1.507 4.033; H -1.426 3.210 3.674; H -0.153 2.538 1.648; H 0.535 1.810 3.101; C -3.096 -1.811 1.450; C -2.946 -0.747 0.387; O -1.774 -0.942 -0.380; H -3.077 -2.806 1.001; H -4.043 -1.690 1.982; H -2.285 -1.737 2.176; H -2.954 0.241 0.859; H -3.790 -0.781 -0.311"}}, {"species": "H2O", "name": "water", "formula": "H2O", "smiles": "O", "spin": "singlet"}, {"species": "Bi(OH)(OEt)2", "name": "diethoxo(hydroxo)bismuth", "formula": "C4H11BiO3", "spin": "singlet", "starts_relaxed": {"by the learned potential": 56, "by DFT, until clearly higher": 3}, "in_PBE0-D3(BJ)": {"bonds_to_the_centre": [{"ligand": "OH", "count": 1, "distances_Å": {"Bi–O": 2.046}, "bond_order": 0.78, "relaxed_force_constant_N_per_m": 288, "ligand's_intrinsic_charge_e": -0.49}, {"ligand": "OEt", "count": 1, "distances_Å": {"Bi–O": 2.051}, "bond_order": 0.74, "relaxed_force_constant_N_per_m": 271, "ligand's_intrinsic_charge_e": -0.49}, {"ligand": "OEt", "count": 1, "distances_Å": {"Bi–O": 2.063}, "bond_order": 0.72, "relaxed_force_constant_N_per_m": 261, "ligand's_intrinsic_charge_e": -0.49}], "angles_degrees": {"O–Bi–O": [88, 95, 100]}, "centre's_charge_e": {"intrinsic": 1.47, "Bader": 1.8}, "dipole_moment_D": 1.99, "highest_filled_level_eV": -7.52, "orbital_gap_eV": 6.61, "zero_point_energy_kJ_per_mol": 401.3, "entropy_at_298_K_J_per_mol_K": 466, "strongest_harmonic_infrared_bands_[cm⁻¹,km/mol]": [[325, 83], [494, 86], [852, 83], [1092, 184], [1134, 132]], "atoms_Å": "Bi 0.000 0.000 0.000; O -0.447 -0.505 1.932; H 0.325 -0.930 2.319; C 0.933 2.806 2.515; C 1.699 2.055 1.449; O 0.901 1.816 0.308; H 1.581 3.036 3.365; H 0.544 3.743 2.114; H 0.094 2.206 2.874; H 2.567 2.640 1.122; H 2.092 1.117 1.864; C 2.772 -0.892 -2.023; C 2.903 -0.742 -0.521; O 1.733 -1.107 0.174; H 2.467 -1.907 -2.283; H 2.032 -0.195 -2.427; H 3.721 -0.677 -2.519; H 3.699 -1.398 -0.153; H 3.197 0.287 -0.278"}}, {"species": "EtOH", "name": "ethanol", "formula": "C2H6O", "smiles": "CCO", "spin": "singlet"}], "run_times": ["search over shapes, conformers and spins, with the learned potential OrbMol-v2, 4 runs (3 to 25 atoms): 13 to 489 s each on 4 vCPUs (AMD EPYC).", "PBE0-D3(BJ) relaxations and vibrations, in the DFT code (25 atoms): 447 s on 16 vCPUs (AMD EPYC).", "single points in four functionals, with PBE0's charges and bond orders, in the DFT code, 2 runs (25 to 28 atoms): 149 to 178 s each on 16 vCPUs (AMD EPYC).", "PBE0-D3(BJ) relaxations and vibrations, in the DFT code, 2 runs (3 to 9 atoms): 7 to 13 s each on 4 vCPUs (AMD EPYC).", "single points in four functionals, with PBE0's charges and bond orders, in the DFT code, 2 runs (3 to 9 atoms): 13 to 28 s each on 4 vCPUs (AMD EPYC).", "PBE0-D3(BJ) relaxations and vibrations, in the DFT code (19 atoms): 523 s on 8 vCPUs (AMD EPYC).", "single points in four functionals, with PBE0's charges and bond orders, in the DFT code (19 atoms): 180 s on 8 vCPUs (AMD EPYC).", "PBE0 single points without and with spin–orbit coupling, in the DFT code, 3 runs (19 to 28 atoms): 18 to 32 s each on 8 vCPUs (AMD EPYC).", "CCSD(T) in a triple-zeta basis, and MP2 in a quadruple-zeta one, in the DFT code (25 atoms): 35 s on one H100.", "PBE0 single points without and with spin–orbit coupling, in the DFT code, 2 runs (3 to 9 atoms): 3 to 4 s each on 4 vCPUs (AMD EPYC).", "CCSD(T) in a triple-zeta basis, and MP2 in a quadruple-zeta one, in the DFT code (3 atoms): 3 s on 4 vCPUs (AMD EPYC).", "CCSD(T) in a triple-zeta basis, and MP2 in a quadruple-zeta one, in the DFT code (19 atoms): 283 s on 32 vCPUs (AMD EPYC).", "CCSD(T) in a triple-zeta basis, and MP2 in a quadruple-zeta one, in the DFT code (9 atoms): 7 s on 8 vCPUs (AMD EPYC).", "search for the saddle point, with the learned potential OrbMol-v2 (28 atoms): 1,065 s on 4 vCPUs (AMD EPYC).", "PBE0-D3(BJ) saddle search and vibrations, in the DFT code (28 atoms): 259 s on 16 vCPUs (AMD EPYC).", "CCSD(T) in a triple-zeta basis, and MP2 in a quadruple-zeta one, in the DFT code (28 atoms): 47 s on one H200."]}